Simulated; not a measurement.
{"formula": "ScPt5Al2", "space_group": "I4/mmm", "property": "orbital make-up of the electronic states", "method": {"name": "r²SCAN, with Löwdin's projections of the states", "program": "our DFT code", "known_error": "In our tests on 61 crystals, our DFT code and VASP agreed within 0.05 eV on a centre and 1 point on a share nine times in ten, but another choice of orbitals often changes a share by 10 to 60% of itself, and typically moves a centre by 0.1 eV, or by 0.3 for an early metal's d and 0.7 for a metal's p."}, "notes": ["Our DFT code projects the states on free atoms' orbitals, made orthogonal by Löwdin's method, and our own script averages over energy, so counts and shares are approximate.", "A shell's centre is the mean energy of the middle 80% of its filled states, over all its element's atoms, and its marks are the means around their 10% and 90% points. Its count includes its share of the bonds, so a formally empty shell has one too.", "Energies are from the Fermi level, and states are counted down to −12 eV, or −17 for Sc 3d and Al 3p. A shell may have gaps between its marks, so its centre is a mean and needn't be a level. Weight in a distant band can pull a mark far out, and the centre too.", "Densities of states are of both spins, and are converged to about 5%, except beside narrow peaks and in dips. Those at the Fermi level are averaged over about 0.1 eV, so beside a steep edge they take in its tail.", "The rest of the states lies in shells that aren't named, such as most elements' outer s, or in no orbital, as between the atoms. Most metals' empty p shells aren't projected on, so their neighbours' counts and shares take in part of that weight.", "The d shell of Sc is wide enough to take in part of the neighbours' states, so its weight in the filled states and at the Fermi level can be too high.", "These states are calculated without spin–orbit coupling, which would split Pt 5d."], "values": {"filled_shells": {"Sc 3d": {"electrons_per_atom": 1.8, "centre_eV": -3.24, "lower_mark_eV": -6.0, "upper_mark_eV": -0.8}, "Pt 5d": {"electrons_per_atom": 9.0, "centre_eV": -3.89, "lower_mark_eV": -6.1, "upper_mark_eV": -1.7}, "Al 3p": {"electrons_per_atom": 2.2, "centre_eV": -5.3, "lower_mark_eV": -9.0, "upper_mark_eV": -1.2}}, "states_at_the_fermi_level_per_eV_per_atom": 0.18, "mean_states_per_eV_per_atom_in_ranges_from_the_fermi_level": {"−1.5 to 0 eV": 0.44, "−0.3 to 0 eV": 0.22, "0 to 0.3 eV": 0.18, "0 to 1.5 eV": 0.33}, "shares_at_the_fermi_level_percent": {"Pt 5d": 44, "Al 3p": 20, "Sc 3d": 13, "the rest": 23}, "states_at_the_fermi_level_per_eV_per_atom_of_its_element": {"Sc 3d": 0.18, "Pt 5d": 0.12, "Al 3p": 0.14}}, "structure": {"cell": {"a": 4.025, "c": 14.864}, "sites": [["Sc", "2a", 0, 0, 0], ["Pt", "2b", 0, 0, 0.5], ["Pt", "8g", 0, 0.5, 0.1393], ["Al", "4e", 0, 0, 0.2522]], "relaxed_in": "r²SCAN", "starting_structure": "a calculated one, made by putting other elements into a structure from the Materials Project or the Crystallography Open Database and relaxing it with the learned potential PET-OMat"}, "ground_state": {"method": "r²SCAN", "program": "our DFT code", "energy_above_hull_meV_per_atom": 0, "magnetic_order": "none"}, "notes_on_the_results": {"notes": ["Within 1.5 eV of the Fermi level the density of states, per eV and atom and averaged over about 0.1 eV, is highest (0.77) at −0.95 eV. Within 1.5 eV of the Fermi level it is lowest (0.18) at the Fermi level."]}, "run_times": {"this_property": ["Our DFT code, r²SCAN single point with density of states (8 atoms, 9×9×9 k-mesh, 17×17×17 k-mesh for the density of states): 19 s on 16 vCPUs (AMD EPYC)."]}}